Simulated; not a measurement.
{"kind": "the pinning of a ferroelectric domain wall by a point defect", "material": "HfO₂", "phase": "the polar orthorhombic phase (Pca2₁), with its long axis a, its polar and spacer layers of oxygen stacked along b, and its polar axis c. Its non-polar parent is taken as the cubic fluorite", "condition": "on its own relaxed lattice", "wall": "head-to-tail 90° wall on (011), a twin that exchanges b and c, by the operation (a,c,b)", "domains": "B is A under the operation (a,c,b) about a cation's site of the cubic fluorite. The tetragonal pattern is the oxygen columns' alternating shift along a.", "route": "As the wall moves, each oxygen stays within its own tetrahedron of cations.", "defect": "Al in place of Hf paired with a vacancy of O, with a charge of +1", "site": "at (0, 0, 0) and (0.25, −0.25, −0.25) of the non-polar parent's cell. The oxygen's site has 3 cation neighbours in A and 3 in B", "method": "Plane-wave PAW DFT at 0 K, with no applied field and no zero-point energy, in our DFT code, whose builds are named with the runs below. The main method is r²SCAN+rVV10, on whose forces the structures were relaxed. The periodic cell has 264 sites and two walls, and is 39 Å long. Its vectors are held at the clean cell's, midway through a step. The defect repeats every 8.8 Å along the wall, one to 74 Å², and every energy is for that area. A uniform background balances its charge, with no correction. Its images make a charged sheet, whose field can attract a wall that is more polarisable than a domain. One wall was put at 4 places, 3.6 Å apart. At each, the defect began on its own site, wherever the switching had carried that, and its diffusion wasn't searched. Deep in a domain the defect lies 12.2 Å or more from either wall. Each time DFT relaxed it, the learned potential PET-MAD then relaxed 11 shaken copies, and DFT tried the lowest other forms that it found, and those from the wall's other places, if any. PET-MAD also relaxed up to 28 starts each time with one nearby oxygen moved by about 1 Å. DFT tried up to three low forms from those, and any like forms from the other places, short of a hop, which lowered none of the structures. Switching carries one part of the defect along, and a wall that leaves it behind wasn't calculated. A wall's stated distance leaves out any slide or lean of under a fifth of a step. At its lowest place, the host's moves and any empty site count from a clean cell whose wall lies only about there, which can shift them by 0.1 Å or more. A climbing elastic band joins each place to the next. It began on the clean wall's path, and on another too where PET-MAD found a lower one from other orders of the moving rows. The values in r²SCAN, PBEsol, LDA and HSE06 are single points on the main method's structures, stretched to each one's own lattice, which tend to agree better than separate relaxations would. Our DFT code's energies are on a shifted 2×2×1 k-mesh, at a cutoff of 540 eV (510 in HSE06). Its search for lower electronic states was on for each of those points, which were closed shells, without spin.", "numerical_checks": "For 55 cases in AlN, GaN and ZnO, a cell of 1.5 or 2 times the area, with longer columns, changed 54 bindings by 0.012 eV on average (7% of their mean size, and 0.15 eV at most, though some under 0.04 eV rose by half or more), and one by 0.22 eV, or 46% (GaN's N vacancy with a charge of +3, which took another form in the wider cell). But the barrier through the defect, less the clean wall's, fell in 46 of the 47 that have one, on average by about 100% of its mean size, and in nine enough to change its sign. For three defects in PbTiO₃, at 2.25 times the area, those two changes were 27% and 87%. For six at HfO₂'s Pbca wall, at twice the area, they were 7% and 104%, and for a charged vacancy the second changed sign. At another of HfO₂'s (010) walls three bindings fell by 8 to 38%, most for a charged vacancy that had held the wall partway through a step. So barriers, and such bindings, hold only for the cell that is named. Other walls of fluorites, and the niobates, hadn't been compared so. In 16 cases VASP's bindings on the same structures differed by 4% on average. Three times as many shaken copies changed none of 15 defects in AlN, HfO₂ and PbTiO₃ by over 1 meV, but shakes can miss a lower form altogether. Only fluorites can have had such starts, and the method says if they did. ", "series": ["The head-to-tail 90° wall on (011), a twin that exchanges b and c, by the operation (a,c,b), moving so that each oxygen stays within its own tetrahedron of cations, in HfO₂, on its own relaxed lattice, with a defect at (0, 0, 0) and (0.25, −0.25, −0.25) of the non-polar parent's cell, in a supercell of 264 sites, changing the defect", "The head-to-tail 90° wall on (011), a twin that exchanges b and c, by the operation (a,c,b), moving so that each oxygen stays within its own tetrahedron of cations, with Al in place of a cation paired with a vacancy of O, with a charge of +1, at (0, 0, 0) and (0.25, −0.25, −0.25) of the non-polar parent's cell, in a supercell of 264 sites, changing the crystal"], "lab_check": "No measured wall energy, barrier or binding energy was found for HfO₂ or ZrO₂, so these values are unchecked. Of the first twelve 180° walls calculated in Hf₀.₅Zr₀.₅O₂, the main method's lowest is the one that is locally Pbca, which is the one that has been imaged (PMC8814215). That is a weak test, since earlier calculations agree. A preprint's line scans find more La at two of HfO₂'s walls than in the domains (arXiv:2603.15041), and our mark, set beforehand, was that La paired with a vacancy binds by over 0.05 eV at more than half of the walls. It does so at four of the six that were calculated, one of them by only 0.07 eV, and the other two give no binding, since the vacancy hops. That too is weak, as it tests only a sign, and our rule for telling a hop was settled after those runs.", "doubts": ["Some of these results are doubtful; see the notes after them."], "frame": "The wall lies in the xy plane, with the domain A above it and B below, and a step moves it upwards, so that B grows. From the non-polar parent, A's cations are shifted against its anions towards +x, and B's towards −x, and at a 90° wall both towards +z as well. A row is a line of atoms along x.", "meanings": "The binding energy is how far the lowest of the wall's places lies below the defect deep in the domain that it prefers. It's about zero or negative for a defect that repels the wall. It's counted from the named site, and another may be far lower even in a domain. The highest climb is the largest rise from any place to a later one as the wall passes, where steps beyond those calculated are taken to have the clean barrier.", "binding_energy_eV": {"r²SCAN+rVV10": 0.877, "r²SCAN": 0.857, "PBEsol": 0.783, "LDA": 0.81, "HSE06": 0.862}, "energy_deep_in_B_less_that_deep_in_A_eV": {"r²SCAN+rVV10": 0.0, "r²SCAN": 0.001, "PBEsol": 0.0, "LDA": -0.001, "HSE06": 0.001}, "clean_wall's_barrier_eV": {"r²SCAN+rVV10": 0.069, "r²SCAN": 0.064, "PBEsol": 0.079, "LDA": 0.088, "HSE06": 0.06}, "highest_climb_to_pass_the_defect_upwards_and_downwards_eV": {"r²SCAN+rVV10": [0.946, 0.946], "r²SCAN": [0.921, 0.921], "PBEsol": [0.861, 0.861], "LDA": [0.898, 0.898], "HSE06": [0.923, 0.922]}, "agreement": "The methods agree on the sign of the defect's binding energy to the wall, and span 11% of the largest value. The methods agree on the sign of the highest climb to pass the defect, in the harder direction, less the clean wall's barrier, and span 11% of the largest value.", "as_the_wall_passes": {"states": ["defect deep in A", "wall 0.9 Å below the pair's middle", "defect deep in B"], "energies_eV": {"r²SCAN+rVV10": [0.0, -0.877, 0.0], "r²SCAN": [0.0, -0.857, 0.001], "PBEsol": [0.0, -0.783, 0.0], "LDA": [0.0, -0.81, -0.001], "HSE06": [0.0, -0.862, 0.001]}}, "in_r²SCAN+rVV10": {"clean_wall_energy_mJ_per_m2": 348, "single_domain": {"lattice_Å": {"a": 5.231, "b": 5.018, "c": 5.043}, "change_of_polarisation_as_the_wall_passes_by_Berry_phases_µC_per_cm2": 76.6}, "deep_in_A": {"Al in place of Hf": {"distances_to_the_nearest_counter_ions_Å": [1.87, 1.89, 1.96, 2.02, 2.12, 2.15, 3.3, 3.31], "Bader_charge": 2.59}, "a vacancy of O": {"distances_of_the_nearest_counter_ions_from_the_empty_site_Å": [2.24, 2.38, 2.41, 3.24]}, "from_the_first_part_to_the_second_Å": [-0.63, 0.6, -2.25], "furthest_move_of_a_host_atom": "O, by 0.39 Å"}, "deep_in_B": {"Al in place of Hf": {"distances_to_the_nearest_counter_ions_Å": [1.87, 1.89, 1.96, 2.02, 2.12, 2.16, 3.3, 3.31], "Bader_charge": 2.59}, "a vacancy of O": {"distances_of_the_nearest_counter_ions_from_the_empty_site_Å": [2.24, 2.38, 2.42, 3.24]}, "from_the_first_part_to_the_second_Å": [0.63, 0.6, -2.25], "furthest_move_of_a_host_atom": "O, by 0.39 Å"}, "at_the_lowest_of_the_wall's_places": {"Al in place of Hf": {"distances_to_the_nearest_counter_ions_Å": [1.82, 1.85, 1.86, 1.95, 2.23, 2.46, 3.26, 3.26], "Bader_charge": 2.58}, "a vacancy of O": {"distances_of_the_nearest_counter_ions_from_the_empty_site_Å": [2.29, 2.48, 2.65, 2.72]}, "from_the_first_part_to_the_second_Å": [-0.05, 0.91, -2.31], "furthest_move_of_a_host_atom": "O, by 0.32 Å"}}, "from_the_last_filled_level_to_the_first_empty_one_on_the_k-mesh_deep_in_A_deep_in_B_and_at_the_lowest_place_eV": {"about": "The charged sheet bends the bands across this cell, which can narrow these by 1 eV or more, and in a squat cell its images can widen them. So they're neither the crystal's gap nor a lone defect's level.", "r²SCAN+rVV10": [3.92, 3.94, 4.27], "HSE06": [5.01, 5.04, 5.37], "with_the_walls_and_no_defect": {"r²SCAN+rVV10": 4.98, "HSE06": 6.11}}, "structure_in_r²SCAN+rVV10": {"about": "The atoms within 3.9 Å of the first-named part of the defect at the lowest of the wall's places, in Å from it.", "atoms": ["Al 0.000 0.000 0.000", "O 1.403 -0.731 -0.893", "O -0.122 1.135 1.454", "O -1.520 -0.937 -0.523", "O 0.154 -1.423 1.321", "O 1.238 1.768 -0.550", "O -1.818 1.589 -0.476", "Hf 0.096 -0.136 3.144", "Hf -1.705 -2.411 1.351", "O -0.166 -1.677 -2.787", "O -1.881 -0.687 2.574", "Hf 1.725 2.476 1.409", "Hf 3.328 -0.108 -0.458", "O 3.023 0.782 1.285", "Hf -3.438 -0.064 -0.422", "Hf -1.763 2.770 1.297", "O 1.282 -3.353 -0.379", "Hf 1.755 -2.762 1.541", "Hf 1.585 -2.553 -2.154", "O 1.973 -1.175 3.051", "Hf -1.869 -2.641 -2.144"]}, "notes_on_the_results": {"doubts": ["The potential steps by 0.10 V at the wall, and the periodic cell distorts that, which can move this charged defect's energies by about 0.05 eV.", "At 3 of its places the flat wall was no minimum, and all or part of it moved with no barrier.", "The wall rested on only one side of the defect, so no band passes it, and the highest climb is only an estimate from the clean barrier."]}, "run_times": ["r²SCAN+rVV10 relaxation of the unit cell in our DFT code, with starts or steps proposed by the learned potential PET-MAD, and its Berry phases (12 atoms): 73 s on 8 vCPUs (AMD EPYC).", "r²SCAN+rVV10 relaxations and elastic bands of a clean wall in our DFT code, with starts or steps proposed by the learned potential PET-MAD (132 atoms): 3,622 s on 8 vCPUs (AMD EPYC).", "r²SCAN+rVV10 single points in our DFT code, with a search for lower electronic states (132 atoms): 1,053 s on 8 vCPUs (AMD EPYC).", "r²SCAN+rVV10 relaxations and elastic bands of the clean wall in the defect's cell, in our DFT code, with starts or steps proposed by the learned potential PET-MAD (264 atoms): 4,125 s on 32 vCPUs (AMD EPYC).", "r²SCAN+rVV10 relaxations of the defect with the wall at one place, in our DFT code, with starts or steps proposed by the learned potential PET-MAD, 6 runs (263 atoms): 750 to 5,885 s each on 16 vCPUs (AMD EPYC, Intel Xeon).", "r²SCAN+rVV10 relaxations in our DFT code, where the defect's forms at the wall's places differed, from each other's (263 atoms): 9,028 s on 16 vCPUs (AMD EPYC).", "a search by the learned potential PET-MAD for forms of the defect with one anion moved far, and r²SCAN+rVV10 relaxations in our DFT code of any low ones, 6 runs: 285 to 625 s each on 16 vCPUs (AMD EPYC, AMD EPYC 9755, Intel Xeon).", "r²SCAN+rVV10 single points in our DFT code, with a search for lower electronic states, 2 runs (263 to 264 atoms): 2,126 to 3,909 s each on 16 vCPUs (AMD EPYC, AMD EPYC 9755).", "r²SCAN relaxation of the unit cell in our DFT code, with starts or steps proposed by the learned potential PET-MAD, and its Berry phases (12 atoms): 61 s on 8 vCPUs (AMD EPYC).", "r²SCAN single points in our DFT code, with a search for lower electronic states, 2 runs (263 to 264 atoms): 1,973 to 2,221 s each on 16 vCPUs (AMD EPYC).", "PBEsol relaxation of the unit cell in our DFT code, with starts or steps proposed by the learned potential PET-MAD, and its Berry phases (12 atoms): 63 s on 8 vCPUs (AMD EPYC).", "PBEsol single points in our DFT code, with a search for lower electronic states, 2 runs (263 to 264 atoms): 420 to 509 s each on 16 vCPUs (AMD EPYC, Intel Xeon).", "LDA relaxation of the unit cell in our DFT code, with starts or steps proposed by the learned potential PET-MAD, and its Berry phases (12 atoms): 55 s on 8 vCPUs (AMD EPYC).", "LDA single points in our DFT code, with a search for lower electronic states, 2 runs (263 to 264 atoms): 508 to 836 s each on 16 vCPUs (AMD EPYC, Intel Xeon).", "HSE06 relaxation of the unit cell in our DFT code, with starts or steps proposed by the learned potential PET-MAD (12 atoms): 63 s on 8 vCPUs (AMD EPYC).", "HSE06 single points in our DFT code, with a search for lower electronic states, 2 runs (263 to 264 atoms): 158 to 263 s each on one H100."]}